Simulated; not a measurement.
{"formula": "CrPSe4", "space_group": "C2/m", "property": "Raman spectrum", "method": {"name": "harmonic modes at Γ, from force constants by displacements in r²SCAN+rVV10, and Raman tensors by perturbation theory in PBEsol, with Placzek's formula for a powder's areas at 532 nm and 300 K, off resonance", "program": "The DFT code, with our own scripts for the modes, their symmetries and their areas", "known_error": "In our tests on 11 magnets with a gap, ten of them with a U, half of 62 measured Raman lines were met within 1.2%, and nine in ten within 3.8%."}, "notes": ["Strongest means of largest area. Widths aren't calculated, and a narrow line may stand taller.", "At third order the DFT code takes a magnet only in a GGA without a U, whose gap is usually far too narrow, and the response may then be several times too large.", "Only a few kinds of bond are examined in naming a mode's motion, so it may also stretch others.", "Scattering by magnons is left out.", "The remaining notes are on the crystal's structure and ground state.", "Without a U, the gap in r²SCAN+rVV10 of a compound with moments on an open d shell can be several times too narrow.", "r²SCAN+rVV10 can choose the wrong magnetic order, or give one to a crystal that really has none."], "caution": "Some of these results are doubtful; see the notes after them.", "values": {"lines_allowed_by_symmetry": 18, "strongest_line_cm-1": null, "strongest_line_percent_of_area": null, "strongest_line_efficiency_1e-9_per_cm_per_sr": null, "total_efficiency_1e-9_per_cm_per_sr": null, "lines": [{"frequency_cm-1": 50, "symmetry": "Bg", "area_percent_of_strongest": null, "kinetic_energy_and_motion": "Se 96%; turns PSe₄ groups"}, {"frequency_cm-1": 73, "symmetry": "Ag", "area_percent_of_strongest": null, "kinetic_energy_and_motion": "Se 91%"}, {"frequency_cm-1": 77, "symmetry": "Bg", "area_percent_of_strongest": null, "kinetic_energy_and_motion": "Se 80%; shifts PSe₄ groups"}, {"frequency_cm-1": 102, "symmetry": "Bg", "area_percent_of_strongest": null, "kinetic_energy_and_motion": "Se 80%, Cr 19%"}, {"frequency_cm-1": 110, "symmetry": "Ag", "area_percent_of_strongest": null, "kinetic_energy_and_motion": "Se 88%; shifts PSe₄ groups"}, {"frequency_cm-1": 124, "symmetry": "Ag", "area_percent_of_strongest": null, "kinetic_energy_and_motion": "Se 80%"}, {"frequency_cm-1": 135, "symmetry": "Ag", "area_percent_of_strongest": null, "kinetic_energy_and_motion": "Se 94%"}, {"frequency_cm-1": 147, "symmetry": "Bg", "area_percent_of_strongest": null, "kinetic_energy_and_motion": "Se 98%; bends PSe₄ groups"}, {"frequency_cm-1": 154, "symmetry": "Bg", "area_percent_of_strongest": null, "kinetic_energy_and_motion": "Se 83%; bends PSe₄ groups"}, {"frequency_cm-1": 161, "symmetry": "Ag", "area_percent_of_strongest": null, "kinetic_energy_and_motion": "Se 97%"}, {"frequency_cm-1": 184, "symmetry": "Ag", "area_percent_of_strongest": null, "kinetic_energy_and_motion": "Se 97%; bends PSe₄ groups"}, {"frequency_cm-1": 224, "symmetry": "Bg", "area_percent_of_strongest": null, "kinetic_energy_and_motion": "Cr 77%, Se 23%; stretches Cr–Se"}, {"frequency_cm-1": 228, "symmetry": "Ag", "area_percent_of_strongest": null, "kinetic_energy_and_motion": "Se 98%; stretches P–Se symmetrically"}, {"frequency_cm-1": 238, "symmetry": "Ag", "area_percent_of_strongest": null, "kinetic_energy_and_motion": "Cr 79%, Se 18%; stretches Cr–Se"}, {"frequency_cm-1": 276, "symmetry": "Bg", "area_percent_of_strongest": null, "kinetic_energy_and_motion": "Cr 76%, Se 21%; stretches Cr–Se"}, {"frequency_cm-1": 396, "symmetry": "Ag", "area_percent_of_strongest": null, "kinetic_energy_and_motion": "P 80%, Se 17%; stretches P–Se antisymmetrically"}, {"frequency_cm-1": 420, "symmetry": "Ag", "area_percent_of_strongest": null, "kinetic_energy_and_motion": "P 76%, Se 20%; stretches P–Se antisymmetrically"}, {"frequency_cm-1": 452, "symmetry": "Bg", "area_percent_of_strongest": null, "kinetic_energy_and_motion": "P 78%, Se 18%; stretches P–Se antisymmetrically"}], "optical_modes_by_where_symmetry_allows_them": {"Raman": "10Ag + 8Bg", "infrared": "6Au + 9Bu"}, "mean_electronic_permittivity_in_PBEsol": null}, "structure": {"cell": {"a": 11.559, "b": 7.596, "c": 6.42, "beta": 91.39}, "sites": [["Cr", "4g", 0, 0.2457, 0], ["P", "4i", 0.2046, 0, 0.8396], ["Se", "4i", 0.1255, 0, 0.1568], ["Se", "4i", 0.3989, 0, 0.8004], ["Se", "8j", 0.1345, 0.2401, 0.6979]], "relaxed_in": "r²SCAN+rVV10", "starting_structure": "a calculated one, made by putting other elements into a structure from the Materials Project or the Crystallography Open Database and relaxing it with the learned potential PET-OMat"}, "ground_state": {"method": "r²SCAN+rVV10", "program": "dft", "energy_above_hull_meV_per_atom": 0, "magnetic_order": "antiferromagnetic"}, "notes_on_the_results": {"notes": ["The program's own bound on the numerical error of the Raman tensors, in PBEsol, stayed over a quarter of their largest entry on the meshes that were tried. So the lines' areas, the permittivity and any longitudinal frequency are unsettled, and nothing that rests on them counts as a value.", "By the unsettled areas, the line of largest area, at 228 cm⁻¹ and of symmetry Ag, has an efficiency of 72541 × 10⁻⁹ per cm and steradian, and 45% of the area of all the lines. Together, they have 161129 × 10⁻⁹ per cm and steradian.", "In the vibration at 228 cm⁻¹, with the largest move of an atom taken as 0.1 Å, the first-order changes of length include +0.07 to +0.12 Å for P–Se (2.18 to 2.27 Å long, and changing most at 2.27) and −0.04 to +0.03 Å for Cr–Se (2.52 to 2.58 Å long, and changing most at 2.58).", "For the three strongest lines by the unsettled areas, the sites with at least 15% of the kinetic energy are: Se3 (45%), Se1 (30%) and Se2 (23%) in the Ag line at 228 cm⁻¹; Cr (79%) in the Ag line at 238 cm⁻¹; Se3 (68%) and Cr (19%) in the Bg line at 102 cm⁻¹. An element's sites are numbered in the structure's order.", "The Raman tensors hadn't settled with the k-points and the real-space grids. The DFT code bounds their error by 80% of the largest entry, and a strength goes as their square.", "With a least direct gap of only 0.19 eV in PBEsol, the Raman strengths are rough, and in our test a gap of 1.2 eV gave ZnO the wrong strongest line. They grow fast as a gap narrows, so any error in the gap shows in them, and a laser of 2.33 eV that is near the real gap, or above it, gives other strengths, by resonance.", "A separate calculation of its harmonic spectrum, by frozen waves, found no imaginary mode at its own wavevectors."]}, "run_times": {"this_property": ["r²SCAN+rVV10 finite-difference Γ-point phonons with their ground state (24 atoms, 75 k-points, spin-polarised): 23 min on 16 vCPUs (Intel Xeon).", "r²SCAN+rVV10 finite-difference Γ-point phonons with their ground state (24 atoms, 288 k-points, spin-polarised): 73 min on 32 vCPUs (Intel Xeon).", "PBEsol single point (24 atoms, 18 k-points, spin-polarised): 36 s on 4 vCPUs (Intel Xeon).", "PBEsol single point (24 atoms, 75 k-points, spin-polarised): 33 s on 16 vCPUs (Intel Xeon).", "PBEsol DFPT Raman tensors and χ⁽²⁾ with their ground state (24 atoms, 32 k-points, 600-point k-mesh for the field's response in a reduced basis, spin-polarised): 6.9 h on 32 vCPUs (AMD EPYC).", "PBEsol DFPT Raman tensors and χ⁽²⁾ with their ground state, stopped by an error (24 atoms, 75 k-points, spin-polarised): 62 min on 16 vCPUs (Intel Xeon).", "PBEsol single point with band energies, 3 runs (24 atoms, 75 k-points, spin-polarised): from 32 s (bands at 18 k-points) to 49 s (bands at 105 k-points) on 16 vCPUs, summing to 1.9 min.", "Together these used 284 vCPU-hours."]}}